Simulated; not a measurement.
{"formula": "ZrZn2", "space_group": "Fd-3m", "property": "sound speeds, the Debye temperature, and rough estimates of the thermal conductivity", "method": {"name": "Christoffel's equation for sound, starting from the crystal as relaxed in vdW-DF2", "program": "VASP 6.6.1", "run_in": "vdW-DF2", "by_quantity": ["Debye temperature, longitudinal speed of sound, transverse speed of sound: vdW-DF2, from the elastic constants"], "in_general": "The elastic constants, from strained cells in the ground state's own method, give the speeds and the Debye temperature. Cahill's model gives the conductivity of a glass, and Slack's formula a rough one for the crystal, with no scattering calculated and the anharmonicity guessed from Poisson's ratio. In our test on 51 measured crystals, with r²SCAN's elastic constants, Slack's was typically off by a factor of 2.6, either way. The ground state's own program gives the stresses. Our own scripts fit the elastic constants to them, and apply the published formulas."}, "values": {"longitudinal_sound_speed_of_a_polycrystal_in_km/s": 4.61, "shear_sound_speed_of_a_polycrystal_in_km/s": 2.55, "Debye_mean_of_the_sound_speeds_in_km/s": 2.84, "highest_sound_speed_in_any_direction_in_km/s": 4.63, "lowest_sound_speed_in_any_direction_in_km/s": 2.51, "acoustic_impedance_of_a_polycrystal_in_MRayl": 31.2, "Debye_temperature_from_the_elastic_constants_in_K": 322, "least_lattice_thermal_conductivity_at_300_K_by_Cahill's_model_in_W/(m_K)": 0.72, "lattice_thermal_conductivity_at_300_K_by_Slack's_formula_in_W/(m_K)": null}, "structure": {"origin_choice": 2, "cell": {"a": 7.58}, "sites": [["Zr", "8a", 0.125, 0.125, 0.125], ["Zn", "16d", 0.5, 0.5, 0.5]], "relaxed_in": "vdW-DF2", "starting_structure": "a measured one from the Crystallography Open Database"}, "notes_on_the_results": {"notes": ["Sound, from the elastic constants by VASP's vdW-DF2: in a polycrystal 4.61 km/s lengthwise and 2.55 in shear, from a bulk modulus of 85.5 GPa, a shear modulus of 44.0 GPa and a density of 6.77 g/cm³. Its acoustic impedance is 31.2 MRayl.", "The three waves' speeds in km/s are 4.59, 2.57 and 2.57 along a. Over all directions they range from 2.51 to 4.63.", "Debye temperature: 322 K, from a mean speed of 2.84 km/s, which is over the single crystal's directions and weights the slowest waves most.", "Cahill's model gives 0.72 W/(m K) at 300 K for the conductivity that its lattice would have as a glass, which is roughly the least that it could have.", "In vdW-DF2 it is a metal, whose electrons carry and scatter heat, so Slack's estimate is left out."]}, "run_times": {"this_calculation": ["The learned potential PET-OMat, finite-difference Hessian to precondition DFT's relaxation, 3 runs (6 atoms): 1 to 10 s each on 4 vCPUs (AMD EPYC), summing to 20 s.", "VASP, vdW-DF2 relaxation in a fixed cell for the elastic constants, 3 runs (6 atoms, 13×13×13 k-mesh, spin-polarised): from 2.0 min (1 step) to 13 min (2 steps) on 16 vCPUs, summing to 27 min.", "Together these used 7.2 vCPU-hours."]}}